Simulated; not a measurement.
{"material": "amorphous SiO₂/largely crystalline HfO₂ with an oxide layer of 75% Sn and 25% Tm", "family": "dipole layers between amorphous silica and largely crystalline hafnia", "design": {"dopant": "Sn", "codopant": "Tm", "share": 25}, "added_cations_1e14_per_cm2": {"Sn": 5.44, "Tm": 1.81}, "method": "Learned potentials made this structure. NEP89 quenched the two films, and PET-MAD relaxed them, and then, with every mass set to 25 u, melted the middle of the stack at 5000 K, held it at 3200 K for 4.5 ps, cooled it to 1400 K in 9 ps and then to 100 K, and relaxed it. r²SCAN in our DFT code at 500 eV (PAW, Γ point, dipole correction) then relaxed it for up to 12 steps, towards 0.12 eV/Å. Atoms tagged 0 stayed where the potentials put them, and those tagged 2 moved as one body. The undoped stacks' and crystalline oxides' values were calculated beforehand in our DFT code, with the same PAW files. A threshold shift is the vacuum step of a blank, which is the same stack with a layer of HfO₂, less this stack's. The learned potential is poor for open 4f shells, so it melted Lu in place of Tm, and only the DFT relaxation tells the two apart. There Tm is trivalent, with its 4f electrons held in the core, so their levels are left out of the gap.", "check_against_measurements": "This method missed its check: for six elements, differences between mean shifts were 0.32 V off, where 0.25 was allowed and predicting no change gives 0.44. That supports a large change's direction, and not its size. The other quantities are unchecked. No measured shift was compared for Sn. No measured shift was compared for Tm.", "limits": "There is no silicon channel, gate metal or fixed charge, and the layer was put at the interface by hand. The potentials have no explicit long-range electrostatics. PET-MAD's energies favour large dipoles more than r²SCAN's do, so it probably exaggerates differences between layers. The slab's free faces can set its gap. The melt's height is fixed by an assumed volume for each oxide, which the added thickness mostly repeats.", "note": "This is one small glass. Its step scatters from glass to glass by 0.6 to 1.2 V, depending on the layer, so only the mean of many is a prediction. A state's shares are as our DFT code divides it among the atoms, and another division would give other shares.", "caution": "Some of these results are doubtful; see the notes after them.", "zero_of_the_shifts": "The blank only adds HfO₂ to HfO₂, which should shift nothing, yet its vacuum step lies 0.26 ± 0.05 V from that of the stack with no layer, for an unknown cause. So the zero of these shifts is unsure by about that much, and those from the blank were mostly more negative than the measured ones. This layer's mean shift is negative from the blank and positive from the stack with no layer, so the calculation doesn't show which way it moves a threshold.", "threshold_shift_of_all_cells_V": {"mean": -0.07, "standard_error": 0.075, "cells": 117, "mean_from_the_stack_with_no_layer": 0.19}, "r2SCAN": {"vacuum_step_hafnia_less_silica_eV": -0.758, "slab_gap_eV": 1.66, "highest_filled_state_shares": {"O": 0.94, "Si": 0.0, "Hf": 0.06, "Sn": 0.0, "Tm": 0.0}, "lowest_empty_state_shares": {"O": 0.55, "Si": 0.04, "Hf": 0.01, "Sn": 0.4, "Tm": 0.0}, "threshold_shift_V": -0.58, "largest_force_left_eV_per_angstrom": 0.502, "dopants": {"Sn": {"effective_coordination_number": 4.82, "oxygen_bond_angstrom": 2.014, "share_of_its_oxygens_on_Si": 0.52, "share_of_its_oxygens_on_Hf": 0.44}, "Tm": {"effective_coordination_number": 5.1, "oxygen_bond_angstrom": 2.192, "share_of_its_oxygens_on_Si": 0.45, "share_of_its_oxygens_on_Hf": 0.55}}, "Si_O_Si_bridges": 39, "oxygens_on_one_Si": 18, "O_O_bonds": 0}, "structure_from_the_learned_potentials": {"cell_angstrom": [10.5, 10.5, 30.0], "elements": "O Si O O O O Si O O O Si O O O Si O O Si O Si O Si O O O Si O Si Si O Si Si O O O O Si O O O O O Si O O O O O Si Si Si Si O O O O O O O O Si O O Si Si Si O O Si O Si O Hf O O O Hf Hf Hf O O O Hf Hf O O O Hf Hf O O Hf O O O O Hf O O Hf Hf Hf O O O O O O Hf O Hf O O O O O Hf O Hf Hf O Hf O Hf O O O O O O Hf O Hf O O O O O Hf Hf O O O O O O O O O Sn O Sn Sn Tm O O O O Sn O Tm O Sn O O Sn O", "tags": "10101111011001011011101010001011110111000010000100101010010000010110110022222221112212211212111112211222112221112121212121212121221122121211121111111111111111111111111", "positions_angstrom": [[3.415, 0.233, 11.423], [9.276, 6.598, 9.139], [0.857, 0.138, 10.731], [2.996, 5.014, 5.422], [8.362, 0.001, 10.976], [5.403, 4.646, 15.098], [9.848, 4.41, 12.978], [5.92, 2.827, 17.015], [1.563, 6.036, 7.153], [8.7, 6.359, 10.616], [3.859, 4.74, 14.583], [9.256, 2.443, 7.707], [2.486, 1.594, 9.147], [6.836, 7.193, 12.391], [8.118, 1.306, 7.596], [10.066, 9.446, 15.138], [3.834, 5.062, 13.004], [5.619, 5.34, 8.693], [6.265, 1.645, 11.524], [2.188, 1.064, 10.655], [0.196, 4.237, 14.327], [3.418, 9.474, 7.676], [6.633, 2.069, 14.108], [8.483, 7.932, 8.621], [4.063, 7.981, 11.106], [4.455, 5.193, 6.125], [5.246, 6.572, 5.763], [1.819, 4.564, 6.49], [4.298, 9.534, 10.687], [4.248, 5.209, 7.783], [5.69, 1.281, 13.028], [1.268, 3.889, 10.527], [6.594, 5.46, 17.272], [0.07, 4.366, 11.542], [0.328, 7.123, 9.086], [9.111, 5.904, 13.136], [6.418, 4.136, 16.264], [2.355, 5.097, 10.45], [0.644, 3.569, 8.994], [4.739, 2.2, 7.839], [10.146, 8.079, 6.712], [4.772, 8.794, 7.101], [8.365, 6.975, 12.066], [6.522, 4.073, 8.174], [7.016, 1.912, 6.562], [3.622, 9.763, 9.279], [6.17, 6.789, 8.221], [9.147, 1.541, 14.926], [5.922, 2.996, 7.083], [5.887, 7.631, 6.848], [6.961, 0.596, 10.468], [8.675, 8.676, 7.195], [3.117, 5.972, 15.413], [8.685, 10.321, 7.244], [1.854, 2.555, 11.284], [0.257, 4.085, 6.387], [2.465, 3.141, 7.011], [1.635, 1.222, 14.271], [2.119, 8.528, 7.529], [7.323, 1.287, 9.01], [10.026, 3.853, 7.84], [3.101, 0.407, 6.943], [5.366, 3.873, 5.823], [8.105, 2.607, 14.385], [0.922, 7.451, 7.592], [2.719, 7.419, 14.621], [5.87, 9.868, 10.422], [9.201, 5.213, 8.24], [3.121, 1.848, 14.529], [5.325, 5.314, 10.263], [3.167, 1.871, 7.691], [7.318, 8.254, 6.358], [9.886, 2.346, 23.048], [8.531, 9.35, 24.509], [3.28, 5.846, 24.518], [8.53, 5.846, 24.51], [9.898, 5.845, 23.041], [7.229, 4.093, 24.148], [9.898, 9.347, 23.04], [4.068, 2.333, 20.809], [4.899, 7.365, 19.074], [4.2, 0.651, 18.684], [1.984, 7.596, 24.148], [7.236, 7.596, 24.14], [3.732, 0.988, 15.742], [8.472, 0.61, 22.558], [6.081, 2.348, 24.576], [8.371, 0.386, 20.402], [8.361, 7.545, 20.397], [3.222, 4.088, 22.567], [1.522, 1.056, 19.581], [1.976, 0.598, 24.156], [6.944, 6.288, 20.799], [9.614, 6.273, 16.034], [4.337, 5.753, 20.963], [1.133, 3.797, 19.895], [3.339, 7.691, 20.416], [0.828, 2.346, 24.578], [5.751, 4.094, 22.764], [3.444, 10.019, 16.972], [10.473, 2.298, 19.031], [4.646, 5.846, 23.046], [0.502, 4.094, 22.765], [6.09, 5.851, 24.568], [7.701, 7.805, 15.194], [9.91, 6.134, 20.947], [3.235, 7.598, 22.564], [5.75, 0.6, 22.764], [4.634, 2.348, 23.055], [9.292, 8.266, 12.579], [0.712, 9.512, 19.088], [4.53, 9.409, 20.825], [6.092, 9.345, 24.57], [7.162, 9.217, 20.674], [5.761, 7.598, 22.752], [1.322, 10.304, 17.206], [7.229, 0.599, 24.147], [4.172, 4.125, 18.821], [4.646, 9.348, 23.048], [0.079, 5.574, 19.168], [3.272, 2.349, 24.536], [3.014, 4.222, 20.414], [8.473, 4.087, 22.559], [3.131, 0.445, 20.494], [0.839, 5.85, 24.572], [9.734, 9.291, 20.757], [3.28, 9.349, 24.52], [9.507, 2.089, 20.802], [0.502, 0.6, 22.765], [3.221, 0.61, 22.569], [10.328, 4.211, 16.308], [2.812, 8.775, 18.619], [1.978, 4.093, 24.154], [8.523, 2.348, 24.527], [9.565, 3.969, 18.249], [0.513, 7.597, 22.755], [1.256, 7.268, 13.957], [8.486, 7.598, 22.554], [5.835, 9.326, 18.994], [5.905, 5.444, 19.442], [6.583, 3.642, 19.79], [0.838, 9.344, 24.571], [7.562, 8.421, 18.388], [1.192, 5.164, 17.317], [3.992, 7.762, 13.748], [1.914, 9.25, 20.794], [5.262, 9.25, 17.059], [2.19, 6.138, 19.681], [6.704, 0.786, 19.267], [0.308, 0.675, 15.684], [0.396, 2.329, 16.869], [9.831, 7.627, 14.503], [9.93, 10.447, 12.187], [2.388, 6.874, 17.527], [3.01, 3.426, 14.958], [7.927, 3.813, 15.571], [2.652, 8.364, 15.948], [9.594, 0.415, 18.75], [5.431, 2.341, 18.89], [8.684, 6.284, 18.749], [5.993, 8.316, 13.931], [0.443, 7.612, 18.44], [3.856, 6.043, 11.328], [8.65, 3.309, 13.015], [4.197, 1.87, 13.309], [7.979, 7.026, 17.018], [5.823, 10.215, 13.298]]}, "structure_after_r2SCAN": {"cell_angstrom": [10.5, 10.5, 30.0], "elements": "O Si O O O O Si O O O Si O O O Si O O Si O Si O Si O O O Si O Si Si O Si Si O O O O Si O O O O O Si O O O O O Si Si Si Si O O O O O O O O Si O O Si Si Si O O Si O Si O Hf O O O Hf Hf Hf O O O Hf Hf O O O Hf Hf O O Hf O O O O Hf O O Hf Hf Hf O O O O O O Hf O Hf O O O O O Hf O Hf Hf O Hf O Hf O O O O O O Hf O Hf O O O O O Hf Hf O O O O O O O O O Sn O Sn Sn Tm O O O O Sn O Tm O Sn O O Sn O", "tags": "10101111011001011011101010001011110111000010000100101010010000010110110022222221112212211212111112211222112221112121212121212121221122121211121111111111111111111111111", "positions_angstrom": [[3.473, 0.388, 11.415], [9.276, 6.598, 9.139], [0.876, 0.463, 11.007], [2.996, 5.014, 5.422], [8.38, 0.364, 11.258], [5.746, 4.923, 14.877], [10.088, 4.728, 12.811], [6.266, 3.142, 16.806], [1.563, 6.036, 7.153], [8.647, 6.424, 10.611], [4.18, 5.068, 14.468], [9.256, 2.443, 7.707], [2.486, 1.594, 9.147], [7.083, 7.645, 12.542], [8.118, 1.306, 7.596], [10.57, 9.904, 14.145], [3.993, 5.414, 12.919], [5.619, 5.34, 8.693], [6.294, 1.962, 11.392], [2.273, 1.292, 10.726], [0.491, 4.51, 14.1], [3.418, 9.474, 7.676], [6.85, 2.531, 13.927], [8.483, 7.932, 8.621], [4.068, 8.127, 11.133], [4.455, 5.193, 6.125], [5.246, 6.572, 5.763], [1.819, 4.564, 6.49], [4.334, 9.666, 10.687], [4.248, 5.209, 7.783], [5.86, 1.696, 12.947], [1.392, 4.089, 10.392], [6.992, 5.797, 16.969], [0.264, 4.748, 11.364], [0.328, 7.123, 9.086], [9.35, 6.223, 13.068], [6.786, 4.423, 16.033], [2.497, 5.262, 10.196], [0.644, 3.569, 8.994], [4.739, 2.2, 7.839], [10.146, 8.079, 6.712], [4.772, 8.794, 7.101], [8.485, 7.214, 11.998], [6.522, 4.073, 8.174], [7.016, 1.912, 6.562], [3.622, 9.763, 9.279], [6.17, 6.789, 8.221], [9.382, 1.68, 14.407], [5.922, 2.996, 7.083], [5.887, 7.631, 6.848], [6.972, 0.779, 10.517], [8.675, 8.676, 7.195], [3.575, 6.352, 15.307], [8.685, 10.321, 7.244], [2.018, 2.826, 11.231], [0.257, 4.085, 6.387], [2.465, 3.141, 7.011], [1.828, 1.712, 13.946], [2.119, 8.528, 7.529], [7.323, 1.287, 9.01], [10.026, 3.853, 7.84], [3.101, 0.407, 6.943], [5.366, 3.873, 5.823], [8.375, 2.926, 14.134], [0.922, 7.451, 7.592], [3.06, 7.753, 14.506], [5.918, 10.026, 10.513], [9.201, 5.213, 8.24], [3.3, 2.278, 14.348], [5.416, 5.351, 10.274], [3.167, 1.871, 7.691], [7.318, 8.254, 6.358], [10.283, 2.67, 22.802], [8.928, 9.674, 24.263], [3.678, 6.17, 24.272], [8.928, 6.17, 24.264], [10.296, 6.169, 22.795], [7.626, 4.418, 23.901], [10.296, 9.672, 22.794], [4.425, 2.643, 20.485], [5.044, 7.62, 18.662], [4.567, 0.935, 18.399], [2.381, 7.92, 23.902], [7.633, 7.921, 23.894], [3.818, 1.336, 15.534], [8.87, 0.934, 22.312], [6.478, 2.672, 24.33], [8.704, 0.729, 20.167], [8.725, 7.864, 20.181], [3.62, 4.413, 22.321], [1.901, 1.319, 19.2], [2.373, 0.922, 23.909], [7.239, 6.696, 20.492], [10.033, 6.562, 15.819], [4.721, 6.105, 20.711], [1.538, 4.09, 19.645], [3.64, 8.037, 20.239], [1.226, 2.67, 24.332], [6.149, 4.418, 22.517], [3.676, 10.338, 16.762], [10.851, 2.623, 18.796], [5.044, 6.171, 22.8], [0.9, 4.418, 22.519], [6.488, 6.176, 24.322], [8.325, 8.317, 15.064], [10.271, 6.454, 20.72], [3.632, 7.923, 22.318], [6.148, 0.924, 22.518], [5.031, 2.672, 22.809], [9.636, 8.44, 12.232], [0.992, 9.822, 18.865], [4.895, 9.713, 20.527], [6.489, 9.669, 24.324], [7.494, 9.545, 20.338], [6.158, 7.922, 22.506], [1.434, 10.502, 16.795], [7.626, 0.923, 23.901], [4.488, 4.528, 18.545], [5.043, 9.672, 22.802], [0.501, 5.922, 18.98], [3.669, 2.673, 24.29], [3.387, 4.571, 20.2], [8.87, 4.412, 22.313], [3.468, 0.733, 20.234], [1.236, 6.174, 24.326], [10.067, 9.625, 20.492], [3.677, 9.674, 24.274], [9.892, 2.414, 20.531], [0.9, 0.925, 22.518], [3.618, 0.934, 22.323], [10.848, 4.582, 16.119], [3.123, 9.22, 18.428], [2.375, 4.418, 23.908], [8.92, 2.672, 24.281], [10.003, 4.336, 17.979], [0.91, 7.921, 22.509], [1.625, 7.494, 13.783], [8.883, 7.923, 22.308], [6.166, 9.668, 18.7], [6.223, 5.801, 19.166], [6.891, 4.001, 19.534], [1.236, 9.668, 24.325], [7.811, 8.695, 18.064], [1.688, 5.506, 17.124], [4.319, 8.27, 13.72], [2.234, 9.578, 20.6], [5.514, 9.538, 16.619], [2.534, 6.465, 19.54], [7.028, 1.111, 18.993], [0.601, 1.054, 15.362], [0.671, 2.626, 16.566], [10.223, 7.833, 14.249], [9.973, 10.435, 12.248], [3.004, 7.13, 17.406], [3.259, 3.818, 14.908], [8.29, 4.054, 15.365], [2.862, 8.648, 15.834], [9.899, 0.751, 18.506], [5.735, 2.681, 18.673], [9.092, 6.623, 18.531], [6.271, 8.848, 14.174], [0.841, 7.928, 18.25], [3.922, 6.2, 11.172], [8.884, 3.654, 12.777], [4.375, 2.3, 13.144], [8.43, 7.301, 16.812], [6.069, 10.669, 13.351]]}, "notes_on_the_results": {"known_limit": "Where our DFT code holds a lanthanide's 4f shell in the core, it uses pslibrary's PAW files with an added f projector. That projector was set by agreement with VASP, so a repeat in VASP isn't wholly independent. "}, "run_times": ["melt and quench of 2 cells with the learned potential PET-MAD, 64 runs (167 atoms): 2,134 to 5,450 s each on 4 vCPUs (AMD EPYC, Intel Xeon).", "r²SCAN relaxation in our DFT code, 127 runs (167 atoms): 148 to 1,973 s each on 16 vCPUs (AMD EPYC, Intel Xeon).", "HSE06 single point in our DFT code, 4 runs (167 atoms): 492 to 807 s each on 16 vCPUs (AMD EPYC)."]}